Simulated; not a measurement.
{"formula": "Ag3Zn", "space_group": "P4/mmm", "property": "plasma frequency and Fermi velocity", "method": {"name": "r²SCAN", "program": "The DFT code and BoltzTraP2 26.3.1", "known_error": "In our tests on 28 metals, its plasma frequencies missed the measured ones by 13% in the median and were mostly too high, most of all in the magnets Fe and FeSn, at 1.7 and 2.6 times the measured."}, "notes": ["BoltzTraP2 interpolated the bands from 276 irreducible k-points. The sums over the Fermi surface are at 300 K, without spin–orbit coupling. The plasma frequency is Drude's, unscreened. All electrons are taken to have one mean free path λ, which isn't calculated. Correlations that make electrons heavier are left out."], "structure": {"cell": {"a": 2.917, "c": 7.715}, "sites": [["Ag", "1a", 0, 0, 0], ["Ag", "2h", 0.5, 0.5, 0.2657], ["Zn", "1b", 0, 0, 0.5]], "relaxed_in": "r²SCAN", "starting_structure": "a calculated one from the Alexandria database"}, "values": {"plasma_frequency_eV": 8.88, "rms_fermi_velocity_1e5_m_per_s": 13.6, "resistivity_times_mean_free_path_1e-16_ohm_m2": 8.85, "lowest_plasma_frequency_eV": 8.84, "highest_plasma_frequency_eV": 8.95, "resistivity_times_mean_free_path_along_best_axis_1e-16_ohm_m2": 8.67, "resistivity_times_mean_free_path_along_worst_axis_1e-16_ohm_m2": 9.26}, "ground_state": {"method": "r²SCAN", "program": "dft", "energy_above_hull_meV_per_atom": 11, "magnetic_order": "none"}, "notes_on_the_results": {"notes": ["The plasma frequency is 8.84 eV in the ab plane and 8.95 along c, with a root mean square of 8.88. On their own k-mesh, these sums have 0.27 states per eV and atom at the Fermi level.", "The resistivity times λ is 8.67 × 10⁻¹⁶ Ω m² in the ab plane and 9.26 along c, with a harmonic mean of 8.85."]}, "run_times": {"this_property": ["r²SCAN single point with band energies, 3 runs (4 atoms, 726 k-points): from 10 s (bands at 115 k-points) to 14 s (bands at 320 k-points) on 4 vCPUs (Intel Xeon), summing to 35 s.", "BoltzTraP2, band interpolation and Boltzmann transport, 2 runs (4 atoms, 4 bands): 10 s (276 irreducible k-points) and 11 s (115 irreducible k-points) on 4 vCPUs (AMD EPYC).", "Together these used 3.7 vCPU-minutes."]}}